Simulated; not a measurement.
{"formula": "Ni3Ga", "space_group": "Pm-3m", "property": "magnetocrystalline anisotropy and orbital moments", "method": {"name": "r²SCAN with spin–orbit coupling, by second variation with a local stand-in for r²SCAN's exchange–correlation kernel in the spins' response", "program": "dft", "known_error": "We haven't tested its orbital moments against measurements."}, "notes": ["Orbital moments are means over a site's atoms, within atomic spheres, in second variation, and positive where parallel to the atom's spin.", "The finest k-mesh has 864 points, with 38 empty bands and a smearing of 0.1 eV.", "The remaining notes are on the crystal's structure and ground state.", "r²SCAN can give a metal moments that are too large, or that the real one lacks, and can choose the wrong order."], "values": {"anisotropy_constant_MJ_per_m3": null, "spin_magnetisation_T": 0.26, "orbital_moments_μB": {"spins along a": {"Ni": 0.02}}}, "measured": ["Measured on Ni3Ga (Pm-3m): saturation moment per atom 0.029 μB (doped with 0.1 at.% Fe; printed per Fe atom, magnetization).", "Measured on Ni3Ga (Pm-3m): saturation moment per atom 0.122 μB (doped with 1 at.% Fe; printed per Fe atom, magnetization)."], "structure": {"cell": {"a": 3.539}, "sites": [["Ni", "3c", 0, 0.5, 0.5], ["Ga", "1a", 0, 0, 0]], "relaxed_in": "r²SCAN", "starting_structure": "a calculated one from the Materials Project"}, "ground_state": {"method": "r²SCAN", "program": "dft", "energy_above_hull_meV_per_atom": 0, "magnetic_order": "ferromagnetic"}, "notes_on_the_results": {"notes": ["Spin–orbit coupling is added to the collinear state by second variation. In r²SCAN the spin moments within atomic spheres are Ni 0.38 μB.", "The crystal and its order are cubic, so to second order in the coupling no direction is favoured. The fourth-order constant that is left isn't calculated. In a metal it is usually some hundredths of a MJ/m³, but can be much more where an atom has a large orbital moment."]}, "run_times": {"this_property": ["r²SCAN single point with force-theorem magnetic anisotropy (4 atoms, 864 k-points, spin-polarised): 10 s on 4 vCPUs (AMD EPYC)."]}}